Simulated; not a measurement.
{"material": "amorphous SiO₂/largely crystalline HfO₂ with an oxide layer of 50% Ba and 50% Nd", "family": "dipole layers between amorphous silica and largely crystalline hafnia", "design": {"dopant": "Ba", "codopant": "Nd", "share": 50}, "added_cations_1e14_per_cm2": {"Ba": 3.63, "Nd": 3.63}, "method": "Learned potentials made this structure. NEP89 quenched the two films, and PET-MAD relaxed them, and then, with every mass set to 25 u, melted the middle of the stack at 5000 K, held it at 3200 K for 4.5 ps, cooled it to 1400 K in 9 ps and then to 100 K, and relaxed it. r²SCAN in our DFT code at 500 eV (PAW, Γ point, dipole correction) then relaxed it for up to 12 steps, towards 0.12 eV/Å. Atoms tagged 0 stayed where the potentials put them, and those tagged 2 moved as one body. The undoped stacks' and crystalline oxides' values were calculated beforehand in our DFT code, with the same PAW files. A threshold shift is the vacuum step of a blank, which is the same stack with a layer of HfO₂, less this stack's. The learned potential is poor for open 4f shells, so it melted La in place of Nd, and only the DFT relaxation tells the two apart. There Nd is trivalent, with its 4f electrons held in the core, so their levels are left out of the gap.", "check_against_measurements": "This method missed its check: for six elements, differences between mean shifts were 0.32 V off, where 0.25 was allowed and predicting no change gives 0.44. That supports a large change's direction, and not its size. The other quantities are unchecked. No measured shift was compared for Ba. No measured shift was compared for Nd.", "limits": "There is no silicon channel, gate metal or fixed charge, and the layer was put at the interface by hand. The potentials have no explicit long-range electrostatics. PET-MAD's energies favour large dipoles more than r²SCAN's do, so it probably exaggerates differences between layers. The slab's free faces can set its gap. The melt's height is fixed by an assumed volume for each oxide, which the added thickness mostly repeats.", "note": "This is one small glass. Its step scatters from glass to glass by 0.6 to 1.2 V, depending on the layer, so only the mean of many is a prediction. A state's shares are as our DFT code divides it among the atoms, and another division would give other shares.", "caution": "Some of these results are doubtful; see the notes after them.", "zero_of_the_shifts": "The blank only adds HfO₂ to HfO₂, which should shift nothing, yet its vacuum step lies 0.26 ± 0.05 V from that of the stack with no layer, for an unknown cause. So the zero of these shifts is unsure by about that much, and those from the blank were mostly more negative than the measured ones.", "threshold_shift_of_all_cells_V": {"mean": -1.04, "standard_error": 0.076, "cells": 128, "mean_from_the_stack_with_no_layer": -0.775}, "r2SCAN": {"vacuum_step_hafnia_less_silica_eV": 0.054, "slab_gap_eV": 3.568, "highest_filled_state_shares": {"Si": 0.0, "O": 0.96, "Hf": 0.02, "Ba": 0.0, "Nd": 0.02}, "lowest_empty_state_shares": {"Si": 0.05, "O": 0.58, "Hf": 0.02, "Ba": 0.23, "Nd": 0.11}, "threshold_shift_V": -0.906, "largest_force_left_eV_per_angstrom": 0.099, "dopants": {"Ba": {"effective_coordination_number": 5.36, "oxygen_bond_angstrom": 2.679, "share_of_its_oxygens_on_Si": 0.3, "share_of_its_oxygens_on_Hf": 0.7}, "Nd": {"effective_coordination_number": 5.08, "oxygen_bond_angstrom": 2.366, "share_of_its_oxygens_on_Si": 0.26, "share_of_its_oxygens_on_Hf": 0.68}}, "Si_O_Si_bridges": 45, "oxygens_on_one_Si": 6, "O_O_bonds": 0}, "structure_from_the_learned_potentials": {"cell_angstrom": [10.5, 10.5, 30.0], "elements": "Si O Si O O O O O O Si O O O O Si Si O Si O Si O O O O Si O Si Si O O Si O O Si Si Si O O O Si O Si O O O Si Si Si Si O O O O O O O O O O O Si Si O O Si O O Si O O O O O O O Hf Hf O O Hf O O O Hf O O Hf O Hf O O Hf O Hf O O Hf Hf O O Hf O O Hf O O O O Hf Hf Hf O O O O O Hf O Hf O O O O O O O O Hf Hf O O O Hf Hf Hf O O O O O O Hf Hf O O Ba Nd O O O O Ba O O Nd O Nd Ba O O Ba Nd", "tags": "000101000011010100011110011110011111011001010010000110010001110111100011112121111121212121212111112212112121222211122122222112111221221212221222111111111111111111", "positions_angstrom": [[9.522, 5.212, 6.663], [1.116, 10.161, 7.873], [8.882, 2.516, 6.656], [1.452, 9.909, 12.048], [2.77, 6.05, 5.83], [8.387, 3.527, 12.821], [8.828, 3.955, 5.879], [6.67, 3.954, 9.229], [2.35, 8.626, 5.948], [1.227, 9.735, 6.283], [10.061, 8.242, 12.687], [5.56, 5.62, 13.618], [7.623, 1.512, 6.389], [4.537, 8.241, 10.379], [9.323, 7.994, 6.602], [3.387, 4.436, 9.411], [2.025, 3.406, 5.568], [4.542, 7.228, 9.113], [2.175, 1.933, 7.618], [2.657, 0.359, 11.512], [6.11, 2.129, 11.153], [0.173, 1.317, 9.402], [2.439, 1.848, 12.067], [5.944, 7.46, 8.294], [6.15, 8.318, 6.915], [4.046, 10.239, 12.043], [9.101, 7.042, 12.111], [10.064, 8.012, 9.698], [2.724, 0.489, 9.89], [8.635, 5.38, 8.03], [1.447, 2.0, 6.161], [6.445, 9.928, 11.13], [7.29, 4.479, 17.326], [6.302, 7.034, 13.696], [9.515, 4.191, 11.928], [2.004, 3.43, 11.93], [1.71, 0.561, 5.44], [4.261, 3.109, 9.672], [5.427, 8.252, 12.953], [3.375, 7.465, 6.398], [9.518, 6.581, 5.82], [7.073, 0.854, 11.611], [7.717, 8.217, 6.495], [4.276, 5.754, 9.74], [3.365, 7.484, 8.024], [2.111, 4.739, 6.544], [1.132, 8.268, 12.091], [8.258, 4.146, 9.005], [6.875, 0.624, 7.555], [3.033, 4.495, 7.839], [9.944, 7.774, 8.108], [8.47, 1.115, 10.798], [0.377, 3.305, 12.136], [5.924, 9.937, 7.007], [8.842, 2.826, 8.254], [9.773, 9.538, 10.066], [4.935, 7.755, 5.943], [0.576, 4.932, 7.042], [10.242, 9.147, 5.914], [0.975, 7.735, 10.512], [9.258, 0.443, 9.529], [5.781, 2.67, 9.642], [5.98, 1.523, 8.547], [8.924, 7.165, 10.499], [5.126, 9.096, 11.607], [9.055, 4.258, 10.385], [7.684, 6.993, 12.814], [1.67, 0.915, 8.771], [10.326, 1.927, 6.284], [8.086, 10.448, 8.4], [2.173, 4.157, 10.464], [2.115, 7.47, 13.031], [1.254, 2.1, 15.576], [1.698, 3.844, 17.603], [1.426, 4.673, 24.555], [0.107, 3.508, 16.422], [8.431, 6.118, 23.025], [9.7, 8.634, 18.336], [8.579, 8.846, 20.608], [10.142, 7.597, 20.255], [8.015, 0.348, 17.018], [1.431, 1.143, 20.937], [6.674, 2.282, 22.549], [10.159, 2.182, 20.344], [1.42, 2.23, 24.492], [0.384, 5.262, 15.551], [3.175, 3.525, 24.131], [8.621, 3.544, 20.627], [6.676, 3.532, 24.136], [8.925, 2.72, 15.481], [4.929, 9.924, 24.552], [2.965, 2.476, 20.459], [10.173, 7.525, 22.534], [3.044, 7.717, 20.412], [8.328, 1.036, 20.788], [1.448, 6.282, 20.912], [8.515, 10.174, 18.917], [4.954, 0.246, 18.87], [6.679, 10.252, 22.738], [8.432, 9.93, 24.549], [6.789, 2.518, 20.516], [3.179, 4.996, 22.74], [10.175, 5.944, 18.876], [6.857, 7.724, 20.383], [10.176, 10.251, 22.728], [3.527, 4.229, 19.632], [3.174, 2.275, 22.544], [8.395, 6.292, 20.881], [4.929, 0.867, 23.029], [10.179, 8.779, 24.118], [1.427, 0.864, 23.017], [10.168, 2.279, 22.538], [9.397, 3.308, 18.153], [3.776, 9.352, 19.604], [3.981, 4.699, 16.167], [8.427, 2.237, 24.501], [4.929, 6.114, 23.028], [7.157, 6.71, 18.678], [3.18, 8.777, 24.122], [6.689, 7.53, 22.543], [3.183, 7.524, 22.539], [3.181, 10.248, 22.731], [4.923, 4.676, 24.56], [1.26, 8.726, 20.25], [6.51, 9.425, 19.212], [1.429, 7.482, 24.487], [4.929, 1.422, 20.818], [1.664, 5.103, 19.157], [8.298, 4.913, 19.169], [8.439, 7.486, 24.5], [6.678, 5.003, 22.746], [7.218, 0.957, 13.19], [8.427, 0.871, 23.023], [1.428, 6.11, 23.021], [7.6, 2.45, 16.957], [4.922, 2.232, 24.505], [3.259, 1.566, 18.727], [4.934, 7.483, 24.498], [8.428, 4.68, 24.556], [10.178, 4.997, 22.735], [4.976, 6.85, 20.713], [6.684, 8.78, 24.128], [10.174, 3.526, 24.127], [1.43, 9.924, 24.542], [4.425, 0.141, 16.969], [8.857, 6.953, 16.494], [3.419, 2.487, 16.524], [9.917, 5.679, 12.42], [6.012, 2.356, 15.691], [2.783, 4.156, 13.107], [6.534, 1.729, 18.677], [9.954, 1.242, 13.676], [6.68, 7.532, 15.17], [6.366, 4.3, 19.814], [5.07, 5.464, 18.221], [10.139, 0.849, 18.877], [6.337, 3.45, 13.731], [6.171, 10.08, 15.287], [1.147, 3.562, 20.355], [2.884, 6.696, 18.648], [1.589, 9.991, 18.119], [2.544, 5.764, 14.648]]}, "structure_after_r2SCAN": {"cell_angstrom": [10.5, 10.5, 30.0], "elements": "Si O Si O O O O O O Si O O O O Si Si O Si O Si O O O O Si O Si Si O O Si O O Si Si Si O O O Si O Si O O O Si Si Si Si O O O O O O O O O O O Si Si O O Si O O Si O O O O O O O Hf Hf O O Hf O O O Hf O O Hf O Hf O O Hf O Hf O O Hf Hf O O Hf O O Hf O O O O Hf Hf Hf O O O O O Hf O Hf O O O O O O O O Hf Hf O O O Hf Hf Hf O O O O O O Hf Hf O O Ba Nd O O O O Ba O O Nd O Nd Ba O O Ba Nd", "tags": "000101000011010100011110011110011111011001010010000110010001110111100011112121111121212121212111112212112121222211122122222112111221221212221222111111111111111111", "positions_angstrom": [[9.522, 5.212, 6.663], [1.116, 10.161, 7.873], [8.882, 2.516, 6.656], [1.481, 9.96, 11.992], [2.77, 6.05, 5.83], [8.384, 3.403, 12.607], [8.828, 3.955, 5.879], [6.67, 3.954, 9.229], [2.35, 8.626, 5.948], [1.227, 9.735, 6.283], [10.148, 8.265, 12.698], [5.803, 5.546, 13.299], [7.623, 1.512, 6.389], [4.431, 8.329, 10.274], [9.323, 7.994, 6.602], [3.387, 4.457, 9.416], [2.025, 3.406, 5.568], [4.542, 7.228, 9.113], [2.175, 1.933, 7.618], [2.692, 0.414, 11.49], [6.065, 2.144, 11.129], [0.173, 1.312, 9.397], [2.521, 1.912, 12.031], [5.944, 7.46, 8.294], [6.15, 8.318, 6.915], [4.078, 10.282, 12.029], [9.131, 7.079, 12.2], [10.039, 8.009, 9.719], [2.752, 0.514, 9.864], [8.635, 5.38, 8.03], [1.447, 2.0, 6.161], [6.403, 9.96, 10.946], [6.565, 4.558, 17.187], [6.247, 7.039, 13.597], [9.518, 4.177, 11.856], [1.97, 3.461, 11.944], [1.71, 0.561, 5.44], [4.244, 3.116, 9.622], [5.45, 8.186, 12.709], [3.375, 7.465, 6.398], [9.518, 6.581, 5.82], [7.013, 0.848, 11.537], [7.717, 8.217, 6.495], [4.309, 5.757, 9.736], [3.365, 7.484, 8.024], [2.111, 4.739, 6.544], [1.183, 8.318, 12.056], [8.258, 4.146, 9.005], [6.875, 0.624, 7.555], [3.033, 4.495, 7.839], [9.944, 7.774, 8.108], [8.435, 1.126, 10.768], [0.353, 3.254, 12.025], [5.924, 9.937, 7.007], [8.842, 2.826, 8.254], [9.763, 9.544, 10.066], [4.935, 7.755, 5.943], [0.576, 4.932, 7.042], [10.242, 9.147, 5.914], [0.975, 7.748, 10.495], [9.252, 0.446, 9.529], [5.76, 2.682, 9.622], [5.98, 1.523, 8.547], [8.902, 7.209, 10.581], [5.109, 9.134, 11.482], [9.13, 4.343, 10.308], [7.829, 7.226, 13.099], [1.67, 0.915, 8.771], [10.326, 1.927, 6.284], [8.086, 10.448, 8.4], [2.204, 4.222, 10.498], [2.174, 7.554, 13.012], [0.718, 2.234, 15.4], [1.139, 4.091, 17.29], [0.804, 4.876, 24.296], [-0.468, 3.677, 16.183], [7.809, 6.321, 22.766], [9.103, 8.862, 18.129], [7.945, 9.046, 20.365], [9.521, 7.801, 20.012], [7.431, 0.48, 16.751], [0.832, 1.346, 20.652], [6.052, 2.485, 22.29], [9.554, 2.375, 20.118], [0.797, 2.432, 24.233], [-0.19, 5.427, 15.311], [2.552, 3.728, 23.872], [8.01, 3.724, 20.337], [6.054, 3.735, 23.876], [8.27, 2.948, 15.208], [4.307, 10.126, 24.292], [2.353, 2.706, 20.203], [9.55, 7.728, 22.275], [2.422, 7.919, 20.152], [7.722, 1.22, 20.564], [0.838, 6.476, 20.64], [7.87, 10.384, 18.711], [4.331, 0.442, 18.635], [6.057, 10.455, 22.479], [7.81, 10.133, 24.29], [6.177, 2.706, 20.281], [2.557, 5.199, 22.48], [9.555, 6.155, 18.614], [6.235, 7.912, 20.125], [9.553, 10.454, 22.469], [2.896, 4.47, 19.411], [2.552, 2.478, 22.284], [7.775, 6.488, 20.62], [4.307, 1.069, 22.77], [9.557, 8.982, 23.858], [0.804, 1.066, 22.758], [9.545, 2.482, 22.278], [8.808, 3.552, 17.832], [3.134, 9.578, 19.36], [3.474, 4.919, 16.062], [7.805, 2.44, 24.242], [4.307, 6.317, 22.769], [6.538, 6.892, 18.423], [2.558, 8.98, 23.862], [6.067, 7.733, 22.284], [2.56, 7.726, 22.28], [2.559, 10.451, 22.472], [4.301, 4.878, 24.3], [0.641, 8.925, 20.033], [5.87, 9.6, 18.954], [0.806, 7.685, 24.228], [4.303, 1.621, 20.549], [1.052, 5.325, 18.877], [7.664, 5.1, 18.914], [7.816, 7.689, 24.241], [6.056, 5.206, 22.487], [7.098, 0.879, 13.119], [7.804, 1.073, 22.764], [0.806, 6.312, 22.762], [7.003, 2.578, 16.768], [4.3, 2.435, 24.246], [2.687, 1.839, 18.447], [4.312, 7.686, 24.239], [7.806, 4.883, 24.297], [9.555, 5.2, 22.476], [4.351, 7.052, 20.422], [6.062, 8.983, 23.868], [9.552, 3.729, 23.868], [0.808, 10.126, 24.283], [3.816, 0.348, 16.726], [8.395, 7.182, 16.312], [2.901, 2.682, 16.29], [9.882, 5.656, 12.424], [5.46, 2.432, 15.474], [2.563, 4.202, 13.203], [6.005, 1.834, 18.468], [9.708, 1.234, 13.588], [6.192, 7.572, 15.1], [5.731, 4.485, 19.637], [4.472, 5.662, 18.078], [9.469, 1.099, 18.607], [6.381, 3.402, 13.64], [5.593, 10.138, 15.112], [0.52, 3.754, 20.028], [2.27, 6.919, 18.366], [0.964, 10.266, 17.954], [2.004, 5.834, 14.621]]}, "notes_on_the_results": {"known_limit": "Where our DFT code holds a lanthanide's 4f shell in the core, it uses pslibrary's PAW files with an added f projector. That projector was set by agreement with VASP, so a repeat in VASP isn't wholly independent. "}, "run_times": ["melt and quench of 2 cells with the learned potential PET-MAD, 64 runs (162 atoms): 2,136 to 4,537 s each on 4 vCPUs (AMD EPYC, Intel Xeon).", "r²SCAN relaxation in our DFT code, 128 runs (162 atoms): 134 to 1,223 s each on 16 vCPUs (AMD EPYC, Intel Xeon).", "HSE06 single point in our DFT code, 4 runs (162 atoms): 414 to 756 s each on 16 vCPUs (AMD EPYC, Intel Xeon)."]}